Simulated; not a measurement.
{"formula": "Ta2Nb3In", "space_group": "P4/mmm", "property": "Bader charges", "method": {"name": "r²SCAN, with Bader's analysis of the density", "program": "our DFT code", "known_error": "In our tests on over 100 crystals, our DFT code's and VASP's mean charges of an element differed by 0.01 e in the median, and by about 0.3 e at most, in perchlorates, where our DFT code's match a calculation with all the electrons."}, "notes": ["A Bader charge is not an oxidation state: in a salt it's usually smaller, and in an alloy it also counts how the atoms share the space.", "Our own script averages the atoms' charges, and gives any maximum of the density on a bond between two like atoms of a non-metal or metalloid to those atoms.", "Electrons between the atoms, as in an electride, count as an atom's unless the density has a maximum there.", "The values leave out spin–orbit coupling."], "structure": {"cell": {"a": 3.413, "c": 9.554}, "sites": [["Ta", "2g", 0, 0, 0.1685], ["Nb", "1c", 0.5, 0.5, 0], ["Nb", "2h", 0.5, 0.5, 0.3232], ["In", "1b", 0, 0, 0.5]], "relaxed_in": "r²SCAN", "starting_structure": "a calculated one from the Alexandria database"}, "values": {"mean_charges_e": {"Ta": -0.07, "Nb": 0.24, "In": -0.6}, "mean_basin_volumes_Å3": {"Ta": 18.9, "Nb": 17.5, "In": 21.0}}, "ground_state": {"method": "r²SCAN", "program": "our DFT code", "energy_above_hull_meV_per_atom": 29, "magnetic_order": "none"}, "run_times": {"this_property": ["Our DFT code, r²SCAN single point with Bader charges (6 atoms, 768 k-points): 20 s on 4 vCPUs (AMD EPYC)."]}}